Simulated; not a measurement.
{"formula": "Pt2ZrAl", "space_group": "P6_3/mmc", "property": "relaxed structure and formation energy", "method": {"name": "r²SCAN", "program": "our DFT code", "known_error": "On alloys and other crystals with few anions or none in our tests, it missed measured formation enthalpies by 0.05 eV per atom and volumes by 1.5% on average. Its competing phases and elements may have used one too. Put on one zero, their energies agreed within 0.13 meV per atom in nine of ten, but about one magnetic run in fifty ended in another state."}, "notes": ["A learned potential took the relaxation's first steps, and DFT finished it. No distortion of lower symmetry was looked for, except any that an order of spins or orbitals brings, so the crystal may be unstable against one.", "The values with spin–orbit coupling rest on a further run, with no atom moved. All the others leave it out. In our tests on six compounds, our DFT code and VASP differed by 0.01 eV per atom on average in the coupling's effect on the formation energy.", "The hull is built from a list of measured and predicted phases of these elements, in the same method. Most of those were relaxed by a learned potential and then loosely by DFT, which in a few left the potential's cell as it was.", "In our tests the cohesive energies of 22 transition metals missed by 0.4 eV per atom on average, and a compound carries its elements' errors in proportion.", "The states at the Fermi level are averaged over about 0.1 eV.", "The formation energy is relative to fcc Pt, ω-Zr (lower in r²SCAN than its usual form) and fcc Al."], "structure": {"cell": {"a": 4.272, "c": 8.684}, "sites": [["Zr", "2c", "1/3", "2/3", 0.25], ["Pt", "4f", "1/3", "2/3", 0.587], ["Al", "2a", 0, 0, 0]], "relaxed_in": "r²SCAN", "before_relaxation": {"source": "a guess, made by putting other elements into a known structure and scaling its cell", "space_group": "P6_3/mmc", "cell": {"a": 4.216, "c": 9.087}, "sites": [["Zr", "2c", "1/3", "2/3", 0.25], ["Pt", "4f", "1/3", "2/3", 0.5775], ["Al", "2a", 0, 0, 0]]}}, "values": {"formation_energy_eV_per_atom": -1.237, "energy_above_hull_meV_per_atom": 0, "cohesive_energy_eV_per_atom": 6.4, "band_gap_eV": 0.0, "states_at_fermi_level_per_eV_per_atom": 0.57, "unenhanced_sommerfeld_coefficient_mJ_per_K2_per_mol_of_atoms": 1.34, "density_g_per_cm3": 12.3, "volume_Å3_per_atom": 17.16, "magnetic_order": "none", "formation_energy_with_spin_orbit_eV_per_atom": -1.226, "band_gap_with_spin_orbit_eV": 0.0, "states_at_fermi_level_with_spin_orbit_per_eV_per_atom": 0.53, "dimensions_of_bonding": 3, "is_polar": false, "nearest_neighbours_Å": {"Pt–Al": 2.58, "Pt–Zr": 2.84}, "neighbours": {"Zr": "8 Pt (6 at 2.84 and 2 at 2.93 Å) and 6 Al at 3.29 Å", "Pt": "3 Al at 2.58 Å, 4 Pt (1 at 2.83 and 3 at 2.89 Å) and 4 Zr (3 at 2.84 and 1 at 2.93 Å)", "Al": "6 Pt at 2.58 Å and 6 Zr at 3.29 Å"}, "lowest_mixture_of_other_formulas": [{"formula": "ZrPt3Al2", "space_group": "P6_3/mmc", "share_of_atoms": 0.75, "formation_energy_eV_per_atom": -1.177, "structure_is_by_analogy": true}, {"formula": "ZrPt", "space_group": "Cmcm", "share_of_atoms": 0.25, "formation_energy_eV_per_atom": -1.207, "structure_is_from": "the Materials Project"}], "energy_above_that_mixture_meV_per_atom": -53}, "notes_on_the_results": {"notes": ["Another structure of this formula, one from Alexandria in space group Pnma, lies 102 meV per atom above the crystal.", "The relaxed crystal is itself among the listed phases, one from our own calculations.", "No lower state came from starting with parallel or opposed spins."]}, "run_times": {"relaxation_and_ground_state": ["The learned potential PET-MAD, first guess at the structure, which DFT may not use (8 atoms): 11 s on 4 vCPUs (AMD EPYC).", "Our DFT code, r²SCAN single point, 8 runs: from 8 s (8 atoms, 256 k-points, light settings) to 25 s (16 atoms, 128 k-points, spin-polarised, light settings) on 4 vCPUs (AMD EPYC), summing to 2.1 min.", "Our DFT code, r²SCAN single point, 2 runs (16 atoms, 128 k-points, spin-polarised, light settings): 12 to 19 s each on 16 vCPUs (AMD EPYC).", "Our DFT code, r²SCAN relaxation (8 atoms, 405 k-points, 5 steps): 17 s on 4 vCPUs (AMD EPYC).", "Our DFT code, r²SCAN single point with band energies (8 atoms, 405 k-points, bands at 147 k-points): 20 s on 4 vCPUs (AMD EPYC).", "Our DFT code, r²SCAN single point with density of states (8 atoms, 196 k-points, 1,568-point k-mesh for the density of states): 10 s on 4 vCPUs (AMD EPYC).", "Our DFT code, r²SCAN+SOC single point with density of states (8 atoms, 196 k-points, 1,568-point k-mesh for the density of states): 16 s on 16 vCPUs (AMD EPYC).", "Together these used 25 vCPU-minutes."]}}